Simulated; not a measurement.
{"formula": "LiGdF4", "space_group": "I4_1/a", "property": "the electronic and static permittivities, Born charges and optical vibrations at Γ", "method": {"name": "the dielectric response, starting from the crystal as relaxed in HSE06", "program": "our DFT code", "run_in": "HSE06", "as_run": ["Our DFT code calculated the response to a field and the vibrations at Γ by perturbation theory in HSE06, for the relaxed crystal, in its magnetic order. The force constants come from a coarser k-mesh than usual, on which soft polar vibrations come out too soft."], "by_quantity": ["birefringence: HSE06, of the electrons alone, at long wavelengths; in size", "refractive index: HSE06, of the electrons alone, at long wavelengths"], "in_general": "Perturbation theory gives the electronic permittivity and, except in most magnets, the Born charges. Where it can't take the ground state's functional, another stands in. Harmonic vibrations give the ions' part. Against measurements, r²SCAN's electronic permittivity was typically 5% off (HSE06's 2%), at worst 31% high or 66% low, and the top frequency 3%. Across 120 crystals, r²SCAN's static permittivity was typically 4% off below 20, and 21% above. Our DFT code gives the electrons' response and force constants. A repeat uses VASP. Our own scripts take slopes where runs give only forces or Berry phases, impose symmetry and sum rules, find the modes, and apply Gonze and Lee's formulas."}, "notes": ["Our DFT code calculated the response to a field and the vibrations at Γ by perturbation theory in HSE06, for the relaxed crystal, in its magnetic order. The force constants come from a coarser k-mesh than usual, on which soft polar vibrations come out too soft."], "values": {"electronic_permittivity": 2.22, "static_permittivity": 8.1, "refractive_index": 1.49, "birefringence": 0.034, "lowest_optical_vibration_at_Γ_in_cm⁻¹": 122, "highest_vibration_at_Γ_without_the_longitudinal_shift_in_cm⁻¹": 438, "highest_vibration_at_Γ_with_the_longitudinal_shift_in_cm⁻¹": 555}, "structure": {"origin_choice": 2, "cell": {"a": 5.225, "c": 11.006}, "sites": [["Li", "4a", 0, 0.25, 0.125], ["Gd", "4b", 0, 0.25, 0.625], ["F", "16f", 0.1605, 0.0297, 0.7948]], "relaxed_in": "HSE06", "starting_structure": "a calculated one, made by putting other elements into a structure from the Materials Project or the Crystallography Open Database and relaxing it with the learned potential PET-OMat"}, "notes_on_the_results": {"notes": ["Electronic permittivity ε∞, with the ions held: 2.19 in the plane of a and b and 2.29 along c, with a mean of 2.22. Well below the gap and above the vibrations, the mean gives a refractive index of 1.490, and the birefringence is 0.034, with the higher index for a field along c.", "Born charges in e, as means over directions: Li +1.11, Gd +3.65, F −1.19 (principal values −1.63, −1.19 and −0.74).", "Static permittivity, with the ions free and the cell held: 8.01 in the plane of a and b and 8.23 along c, with a mean of 8.08. Of the 5.86 that the ions add to the mean, 1.84 comes from the vibration at 135 cm⁻¹ (kinetic energy 90% F), 1.16 from that at 197 cm⁻¹ (82% F and 18% Gd) and 1.02 from that at 264 cm⁻¹ (78% F and 17% Gd). The polar vibrations' mean frequency, weighted by what each adds and taken over inverse squares, is 190 cm⁻¹.", "Optical vibrations at Γ, without the longitudinal shift, run from 122 to 438 cm⁻¹, and number 33. The lowest one's kinetic energy is 73% Gd and 25% F, and the highest one's 72% Li and 28% F. With the field that a long polar wave brings, the highest frequency in any direction is 555 cm⁻¹, and that vibration's kinetic energy is 59% Li and 36% F."]}, "run_times": {"this_calculation": ["Our DFT code, HSE06 DFPT Γ-point phonons with their ground state (12 atoms, 32 k-points, spin-polarised): 15 min on 16 vCPUs (AMD EPYC).", "Our DFT code, HSE06 single point (12 atoms, 16 k-points, spin-polarised): 11 s on 16 vCPUs (AMD EPYC).", "Our DFT code, HSE06 DFPT permittivity and Born charges with their ground state (12 atoms, 16 k-points, spin-polarised): 2.6 min on 16 vCPUs (AMD EPYC).", "Together these used 4.7 vCPU-hours."]}}